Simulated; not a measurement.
{"formula": "Pr4Mg5Ge6", "space_group": "Cmc2_1", "property": "plasma frequency and Fermi velocity", "method": {"name": "r²SCAN", "program": "Our DFT code and BoltzTraP2 26.3.1", "known_error": "In our tests on 28 metals, its plasma frequencies missed the measured ones by 13% in the median and were mostly too high, most of all in the magnets Fe and FeSn, at 1.7 and 2.6 times the measured."}, "notes": ["BoltzTraP2 interpolated the bands from 7200 irreducible k-points. The sums over the Fermi surface are at 300 K, without spin–orbit coupling. The plasma frequency is Drude's, unscreened. All electrons are taken to have one mean free path λ, which isn't calculated. Correlations that make electrons heavier are left out.", "The remaining notes are on the crystal's structure and ground state.", "Pr is calculated as trivalent, with its 4f electrons held in the core, so their moment and levels are left out. Its PAW file is pslibrary's, regenerated with an added f projector that was set by agreement with VASP."], "caution": "Some of these results are doubtful; see the notes after them.", "values": {"plasma_frequency_eV": 0.97, "rms_fermi_velocity_1e5_m_per_s": 3.15, "resistivity_times_mean_free_path_1e-16_ohm_m2": 178, "lowest_plasma_frequency_eV": 0.72, "highest_plasma_frequency_eV": 1.18, "resistivity_times_mean_free_path_along_best_axis_1e-16_ohm_m2": 124, "resistivity_times_mean_free_path_along_worst_axis_1e-16_ohm_m2": 281}, "structure": {"cell": {"a": 4.468, "b": 20, "c": 16.076}, "sites": [["Pr", "4a", 0, 0.011, 0], ["Pr", "4a", 0, 0.0322, 0.2619], ["Pr", "4a", 0, 0.1661, 0.8007], ["Pr", "4a", 0, 0.1762, 0.4403], ["Mg", "4a", 0, 0.154, 0.1208], ["Mg", "4a", 0, 0.3014, 0.1181], ["Mg", "4a", 0, 0.3408, 0.7627], ["Mg", "4a", 0, 0.3508, 0.4786], ["Mg", "4a", 0, 0.4408, 0.1674], ["Ge", "4a", 0, 0.1147, 0.6177], ["Ge", "4a", 0, 0.2244, 0.9783], ["Ge", "4a", 0, 0.2301, 0.2619], ["Ge", "4a", 0, 0.429, 0.6241], ["Ge", "4a", 0, 0.4335, 0.8968], ["Ge", "4a", 0, 0.4445, 0.3489]], "relaxed_in": "r²SCAN", "starting_structure": "a calculated one from the Materials Project"}, "ground_state": {"method": "r²SCAN", "program": "our DFT code", "energy_above_hull_meV_per_atom": 0, "magnetic_order_without_4f_moments": "none"}, "notes_on_the_results": {"notes": ["The plasma frequency is 1.18 eV along a, 0.95 along c and 0.72 along b, with a root mean square of 0.97. On their own k-mesh, these sums have 0.087 states per eV and atom at the Fermi level.", "The resistivity times λ is 124 × 10⁻¹⁶ Ω m² along a, 190 along c and 281 along b, with a harmonic mean of 178.", "In this method it has few carriers, whose number rests on a slight overlap of the bands, so these figures are only rough.", "The remaining notes are on the crystal's structure and ground state.", "The ground state's bands, in r²SCAN, touch or overlap only slightly, and that functional can close a real gap."]}, "run_times": {"this_property": ["Our DFT code, r²SCAN single point with band energies, 21 runs (30 atoms, 80 k-points): from 46 s (bands at 34 k-points) to 8.2 min (bands at 901 k-points) on 16 vCPUs, summing to 1.8 h.", "BoltzTraP2, band interpolation and Boltzmann transport, 6 runs (30 atoms, 9 bands): from 2 s (34 irreducible k-points) to 60 s (2,702 irreducible k-points) on 4 vCPUs (AMD EPYC), summing to 77 s.", "BoltzTraP2, band interpolation and Boltzmann transport (30 atoms, 9 bands, 7,200 irreducible k-points): 3.2 min on 32 vCPUs (AMD EPYC).", "Together these used 31 vCPU-hours."]}}